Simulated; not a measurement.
{"material": "amorphous SiO₂/largely crystalline HfO₂ with an oxide layer of 75% Y and 25% Sr", "family": "dipole layers between amorphous silica and largely crystalline hafnia", "design": {"dopant": "Sr", "codopant": "Y", "share": 75}, "added_cations_1e14_per_cm2": {"Sr": 1.81, "Y": 5.44}, "method": "Learned potentials made this structure. NEP89 quenched the two films, and PET-MAD relaxed them, and then, with every mass set to 25 u, melted the middle of the stack at 5000 K, held it at 3200 K for 4.5 ps, cooled it to 1400 K in 9 ps and then to 100 K, and relaxed it. r²SCAN at 500 eV (PAW, Γ point, dipole correction) then relaxed it for up to 12 steps, towards 0.12 eV/Å. Atoms tagged 0 stayed where the potentials put them, and those tagged 2 moved as one body. The undoped stacks' and crystalline oxides' values were calculated beforehand in the DFT code, with the same PAW files. A threshold shift is the vacuum step of a blank, which is the same stack with a layer of HfO₂, less this stack's.", "check_against_measurements": "This method missed its check: for six elements, differences between mean shifts were 0.32 V off, where 0.25 was allowed and predicting no change gives 0.44. That supports a large change's direction, and not its size. The other quantities are unchecked. Measured with Sr alone, in other stacks: the most negative of five caps of unknown dose (Kirsch et al., Applied Physics Letters, 2008), whose shifts were 0.25 to 0.6 V in size (Sivasubramani et al., VLSI Symposium 2007). Measured with Y alone, in other stacks: −0.14 V for 0.1 nm of its oxide, and −0.22 V for 0.7 nm (Zheng et al., IEEE Transactions on Electron Devices, 2022).", "limits": "There is no silicon channel, gate metal or fixed charge, and the layer was put at the interface by hand. The potentials have no explicit long-range electrostatics. PET-MAD's energies favour large dipoles more than r²SCAN's do, so it probably exaggerates differences between layers. The slab's free faces can set its gap. The melt's height is fixed by an assumed volume for each oxide, which the added thickness mostly repeats.", "note": "This is one small glass. Its step scatters from glass to glass by 0.6 to 1.2 V, depending on the layer, so only the mean of many is a prediction. A state's shares are as the DFT code divides it among the atoms, and another division would give other shares.", "zero_of_the_shifts": "The blank only adds HfO₂ to HfO₂, which should shift nothing, yet its vacuum step lies 0.26 ± 0.05 V from that of the stack with no layer, for an unknown cause. So the zero of these shifts is unsure by about that much, and those from the blank were mostly more negative than the measured ones.", "threshold_shift_of_all_cells_V": {"mean": -0.587, "standard_error": 0.08, "cells": 128, "mean_from_the_stack_with_no_layer": -0.322}, "r2SCAN": {"vacuum_step_hafnia_less_silica_eV": -1.081, "slab_gap_eV": 3.836, "highest_filled_state_shares": {"O": 0.93, "Si": 0.03, "Hf": 0.0, "Y": 0.0, "Sr": 0.03}, "lowest_empty_state_shares": {"O": 0.41, "Si": 0.0, "Hf": 0.58, "Y": 0.01, "Sr": 0.0}, "threshold_shift_V": -0.744, "largest_force_left_eV_per_angstrom": 0.295, "dopants": {"Sr": {"effective_coordination_number": 4.53, "oxygen_bond_angstrom": 2.512, "share_of_its_oxygens_on_Si": 0.8, "share_of_its_oxygens_on_Hf": 0.4}, "Y": {"effective_coordination_number": 5.54, "oxygen_bond_angstrom": 2.298, "share_of_its_oxygens_on_Si": 0.3, "share_of_its_oxygens_on_Hf": 0.77}}, "Si_O_Si_bridges": 43, "oxygens_on_one_Si": 10, "O_O_bonds": 0}, "structure_from_the_learned_potentials": {"cell_angstrom": [10.5, 10.5, 29.0], "elements": "O Si O O O O O O Si Si O O O Si O O O Si O O Si O O O Si Si O Si Si Si Si O O O O O O Si Si O Si O Si O O O O O Si Si O O O Si O O O Si O O Si O Si O O Si Si O O O O O Hf O O O Hf O O O O O O O O O Hf O Hf O O O O O O O Hf O O O O O Hf O Hf O O O Hf O Hf Hf Hf O O O Hf O Hf Hf O O O Hf Hf O Hf O Hf O O Hf O O O Hf O Hf Hf Hf O Hf O O Y O O O Y O O O Y O O Y Y Sr O O Y Sr O", "tags": "1100001100011111010100011011000110001000100101011100010010010101011010002121112222112222121221221112211112122222121211112112212221221111121221111111111111111111111", "positions_angstrom": [[0.246, 4.206, 11.908], [0.877, 1.087, 9.222], [7.84, 9.416, 5.578], [8.157, 5.403, 7.367], [1.144, 0.239, 5.825], [3.814, 4.537, 5.565], [6.759, 8.994, 10.242], [6.638, 0.947, 9.673], [5.002, 1.686, 6.1], [2.759, 5.348, 6.528], [5.724, 2.92, 5.354], [5.437, 4.505, 12.231], [4.366, 10.106, 9.828], [3.021, 9.676, 10.733], [0.723, 6.074, 19.82], [8.227, 6.714, 19.4], [7.448, 3.324, 8.876], [9.576, 5.196, 11.334], [1.737, 1.59, 7.947], [3.839, 9.364, 16.937], [8.158, 5.497, 5.74], [0.932, 2.723, 5.627], [3.029, 6.828, 5.946], [9.291, 4.982, 9.751], [9.967, 8.214, 11.636], [9.995, 9.21, 8.63], [9.821, 8.618, 10.094], [1.49, 3.22, 11.42], [6.322, 9.556, 6.144], [4.019, 7.942, 6.562], [8.679, 4.283, 8.418], [4.979, 5.508, 9.961], [10.303, 6.62, 11.669], [1.177, 5.092, 6.427], [6.14, 9.698, 7.762], [0.122, 8.522, 5.582], [1.831, 2.276, 12.638], [4.744, 5.787, 8.424], [5.435, 4.437, 5.809], [9.903, 0.354, 8.68], [4.532, 4.24, 10.877], [5.652, 0.36, 5.484], [0.051, 3.935, 6.205], [2.912, 4.087, 11.112], [9.838, 3.474, 7.599], [5.082, 2.928, 10.1], [8.956, 8.503, 7.618], [1.735, 0.035, 10.103], [3.229, 9.59, 15.442], [6.162, 2.341, 9.021], [4.578, 7.365, 7.999], [5.369, 8.294, 5.73], [9.338, 4.465, 5.251], [6.872, 8.444, 11.741], [8.583, 6.984, 5.34], [2.973, 9.179, 6.472], [0.784, 2.431, 10.158], [1.333, 9.26, 6.429], [5.412, 1.902, 7.646], [3.16, 10.238, 12.289], [9.041, 8.372, 5.996], [2.814, 8.113, 10.79], [1.845, 1.586, 6.327], [8.452, 8.292, 12.273], [5.596, 4.886, 7.371], [6.65, 5.615, 12.571], [5.905, 10.024, 9.336], [3.397, 1.702, 5.918], [0.451, 9.047, 12.562], [3.217, 5.222, 8.111], [0.969, 8.95, 7.985], [6.674, 5.241, 5.11], [6.49, 7.696, 23.463], [0.525, 0.784, 17.484], [10.446, 5.957, 23.837], [6.259, 2.166, 15.246], [4.765, 0.852, 19.646], [2.93, 0.459, 18.747], [2.388, 9.453, 23.884], [5.193, 9.445, 23.833], [2.707, 4.198, 22.06], [10.487, 4.209, 21.873], [3.791, 5.542, 20.295], [10.444, 5.507, 17.135], [2.389, 5.948, 23.878], [7.963, 0.699, 22.072], [6.489, 0.696, 23.46], [7.635, 9.45, 23.89], [2.185, 5.492, 16.702], [10.494, 0.7, 21.876], [9.156, 6.645, 15.314], [10.439, 2.46, 23.827], [2.712, 0.698, 22.069], [9.304, 2.108, 20.244], [5.244, 7.69, 21.875], [7.965, 7.703, 22.079], [2.949, 8.835, 18.707], [6.349, 6.915, 11.629], [6.373, 4.711, 18.152], [5.236, 4.195, 21.867], [2.383, 2.452, 23.879], [6.666, 6.17, 14.058], [7.896, 0.938, 19.593], [9.02, 9.582, 20.187], [4.902, 7.451, 16.48], [10.495, 7.714, 21.884], [1.312, 2.831, 19.248], [7.959, 4.204, 22.067], [3.827, 5.947, 22.35], [7.63, 2.45, 23.878], [9.077, 5.953, 22.363], [1.239, 4.202, 23.457], [4.987, 4.043, 19.413], [5.242, 0.692, 21.872], [1.699, 9.11, 15.102], [5.192, 5.941, 23.829], [8.406, 6.037, 17.344], [6.894, 7.405, 16.632], [10.132, 7.766, 19.584], [6.719, 2.878, 16.914], [5.188, 2.448, 23.826], [4.834, 2.362, 17.905], [3.803, 2.557, 20.319], [1.245, 7.703, 23.467], [1.24, 0.702, 23.461], [4.658, 7.534, 18.476], [3.828, 9.449, 22.355], [7.635, 5.946, 23.888], [9.072, 2.453, 22.353], [3.082, 4.396, 18.27], [10.445, 9.461, 23.848], [3.823, 2.449, 22.349], [9.654, 7.938, 17.669], [6.364, 10.077, 19.251], [9.431, 9.408, 15.394], [9.549, 0.716, 16.258], [8.269, 4.171, 16.42], [6.485, 4.197, 23.455], [0.282, 7.756, 15.989], [9.081, 9.453, 22.367], [2.713, 7.701, 22.072], [1.895, 4.537, 20.018], [1.177, 9.075, 19.598], [1.935, 7.48, 17.376], [1.355, 0.408, 13.473], [6.343, 9.313, 12.981], [8.043, 1.366, 17.554], [1.273, 6.238, 14.955], [2.542, 2.245, 17.372], [4.269, 8.524, 14.744], [10.124, 1.895, 14.863], [8.165, 5.014, 12.155], [10.188, 4.318, 15.209], [4.108, 9.409, 20.297], [3.184, 0.653, 15.034], [7.704, 8.044, 14.582], [0.734, 0.816, 19.758], [2.549, 7.43, 12.985], [1.63, 3.675, 16.009], [6.418, 2.242, 19.834], [6.303, 7.982, 19.826], [5.115, 0.924, 13.431], [4.009, 5.834, 16.005]]}, "structure_after_r2SCAN": {"cell_angstrom": [10.5, 10.5, 29.0], "elements": "O Si O O O O O O Si Si O O O Si O O O Si O O Si O O O Si Si O Si Si Si Si O O O O O O Si Si O Si O Si O O O O O Si Si O O O Si O O O Si O O Si O Si O O Si Si O O O O O Hf O O O Hf O O O O O O O O O Hf O Hf O O O O O O O Hf O O O O O Hf O Hf O O O Hf O Hf Hf Hf O O O Hf O Hf Hf O O O Hf Hf O Hf O Hf O O Hf O O O Hf O Hf Hf Hf O Hf O O Y O O O Y O O O Y O O Y Y Sr O O Y Sr O", "tags": "1100001100011111010100011011000110001000100101011100010010010101011010002121112222112222121221221112211112122222121211112112212221221111121221111111111111111111111", "positions_angstrom": [[0.145, 4.029, 11.992], [0.868, 1.076, 9.204], [7.84, 9.416, 5.578], [8.157, 5.403, 7.367], [1.144, 0.239, 5.825], [3.814, 4.537, 5.565], [6.648, 8.982, 10.351], [6.624, 0.923, 9.688], [5.002, 1.686, 6.1], [2.759, 5.348, 6.528], [5.724, 2.92, 5.354], [5.371, 4.414, 12.201], [4.318, 10.087, 9.622], [3.025, 9.576, 10.534], [1.094, 5.179, 19.268], [8.632, 5.798, 18.926], [7.448, 3.324, 8.876], [9.525, 5.073, 11.368], [1.737, 1.59, 7.947], [4.262, 8.502, 16.375], [8.158, 5.497, 5.74], [0.932, 2.723, 5.627], [3.029, 6.828, 5.946], [9.285, 4.91, 9.778], [9.988, 8.066, 11.553], [9.995, 9.21, 8.63], [9.788, 8.537, 10.044], [1.456, 3.126, 11.422], [6.322, 9.556, 6.144], [4.019, 7.942, 6.562], [8.679, 4.283, 8.418], [4.937, 5.474, 9.968], [10.341, 6.466, 11.591], [1.177, 5.092, 6.427], [6.14, 9.698, 7.762], [0.122, 8.522, 5.582], [1.812, 2.121, 12.578], [4.744, 5.787, 8.424], [5.435, 4.437, 5.809], [9.903, 0.354, 8.68], [4.48, 4.178, 10.843], [5.652, 0.36, 5.484], [0.051, 3.935, 6.205], [2.851, 4.07, 11.124], [9.838, 3.474, 7.599], [5.039, 2.888, 10.057], [8.956, 8.503, 7.618], [1.715, 0.022, 10.081], [3.498, 8.843, 14.97], [6.167, 2.321, 9.014], [4.578, 7.365, 7.999], [5.369, 8.294, 5.73], [9.338, 4.465, 5.251], [6.88, 8.348, 11.812], [8.583, 6.984, 5.34], [2.973, 9.179, 6.472], [0.76, 2.429, 10.12], [1.333, 9.26, 6.429], [5.412, 1.902, 7.646], [3.31, 10.07, 12.066], [9.041, 8.372, 5.996], [2.765, 8.028, 10.458], [1.845, 1.586, 6.327], [8.486, 8.083, 12.196], [5.596, 4.886, 7.371], [6.575, 5.492, 12.572], [5.892, 9.995, 9.33], [3.397, 1.702, 5.918], [0.55, 8.86, 12.394], [3.217, 5.222, 8.111], [0.969, 8.95, 7.985], [6.674, 5.241, 5.11], [6.837, 6.763, 22.953], [0.91, 0.022, 17.011], [10.794, 5.024, 23.326], [6.5, 1.795, 14.813], [5.119, -0.069, 19.128], [3.303, -0.432, 18.206], [2.736, 8.52, 23.373], [5.54, 8.512, 23.322], [3.054, 3.265, 21.549], [10.835, 3.276, 21.363], [4.131, 4.636, 19.804], [10.787, 4.801, 16.548], [2.736, 5.014, 23.367], [8.31, -0.234, 21.562], [6.836, -0.237, 22.949], [7.982, 8.517, 23.379], [2.474, 4.658, 16.245], [10.841, -0.233, 21.366], [9.347, 6.066, 14.857], [10.786, 1.528, 23.317], [3.06, -0.235, 21.558], [9.653, 1.196, 19.74], [5.591, 6.757, 21.364], [8.313, 6.77, 21.568], [3.317, 7.95, 18.139], [6.286, 6.839, 11.709], [6.663, 3.891, 17.756], [5.583, 3.262, 21.357], [2.73, 1.519, 23.368], [6.535, 5.944, 14.106], [8.226, 0.026, 19.144], [9.397, 8.695, 19.694], [5.199, 6.56, 15.767], [10.843, 6.781, 21.373], [1.66, 1.933, 18.786], [8.307, 3.271, 21.556], [4.174, 5.014, 21.84], [7.977, 1.516, 23.368], [9.425, 5.02, 21.852], [1.586, 3.269, 22.946], [5.31, 3.128, 18.989], [5.589, -0.241, 21.362], [1.919, 8.48, 14.727], [5.539, 5.008, 23.318], [8.769, 5.299, 16.874], [7.181, 6.752, 16.504], [10.502, 6.897, 19.123], [7.071, 2.198, 16.532], [5.535, 1.515, 23.315], [5.204, 1.514, 17.462], [4.12, 1.621, 19.819], [1.592, 6.77, 22.956], [1.587, -0.231, 22.951], [4.871, 6.572, 17.836], [4.176, 8.516, 21.845], [7.982, 5.013, 23.377], [9.42, 1.52, 21.843], [3.38, 3.537, 17.776], [10.792, 8.528, 23.337], [4.17, 1.516, 21.838], [10.001, 7.138, 17.227], [6.715, 9.177, 18.685], [9.741, 8.794, 15.133], [9.869, 0.081, 15.908], [8.637, 3.442, 15.977], [6.832, 3.264, 22.945], [0.615, 6.989, 15.537], [9.429, 8.52, 21.857], [3.061, 6.768, 21.561], [2.22, 3.632, 19.537], [1.563, 8.183, 19.097], [2.252, 6.674, 16.838], [1.57, 0.084, 13.324], [6.509, 9.163, 13.136], [8.311, 0.583, 17.111], [1.546, 5.497, 14.442], [2.91, 1.407, 16.903], [4.307, 7.687, 14.131], [10.369, 1.214, 14.435], [8.093, 4.936, 12.15], [10.543, 3.578, 14.642], [4.477, 8.47, 19.757], [3.466, -0.024, 14.791], [7.996, 7.692, 14.568], [1.108, -0.091, 19.269], [2.566, 6.874, 12.479], [1.919, 2.852, 15.548], [6.755, 1.322, 19.416], [6.568, 7.024, 19.065], [5.245, 0.732, 13.153], [4.256, 4.943, 15.452]]}, "run_times": ["melt and quench of 2 cells with the learned potential PET-MAD, 64 runs (163 atoms): 2,223 to 6,086 s each on 4 vCPUs (AMD EPYC, Intel Xeon).", "r²SCAN relaxation, 128 runs (163 atoms): 107 to 1,267 s each on 16 vCPUs (AMD EPYC, Intel Xeon).", "HSE06 single point, 4 runs (163 atoms): 440 to 743 s each on 16 vCPUs (AMD EPYC)."]}